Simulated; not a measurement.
{"formula": "CdSeF6", "space_group": "R-3", "property": "band gap", "method": {"name": "HSE06, without phonons or spin–orbit coupling, but for the values that name the coupling", "program": "dft"}, "notes": ["Coordinates of k are in the reciprocal axes of the conventional cell."], "values": {"band_gap_eV": 4.82, "gap_type": "indirect", "valence_top_at": "zone-boundary point k = (0, 0.5, 1)", "conduction_bottom_at": "zone-boundary point k = (0.5, 0, 0.5)", "least_direct_gap_eV": 5.28, "least_direct_gap_at": "zone-boundary point k = (0, 0, 1.5)", "band_gap_with_spin_orbit_eV": 4.79}, "structure": {"cell": {"a": 5.236, "c": 14.673}, "sites": [["Cd", "3a", 0, 0, 0], ["Se", "3b", 0, 0, 0.5], ["F", "18f", 0.008, 0.3051, 0.5771]], "relaxed_in": "r²SCAN", "starting_structure": "a calculated one from the Alexandria database"}, "ground_state": {"method": "r²SCAN", "program": "dft", "energy_above_hull_meV_per_atom": 121, "band_gap_eV": 3.85, "magnetic_order": "none"}, "notes_on_the_results": {"notes": ["The gap with spin–orbit coupling is HSE06's, less the 0.03 eV that the coupling takes from the gap in r²SCAN on this structure."], "on_the_method": {"known_error": "In our tests on ten ionic halides to which it gave 4 to 6 eV, HSE06 was 1.1 to 2.6 eV narrower than the measured band gap."}}, "run_times": {"this_property": ["HSE06 single point with band energies (8 atoms, 50 k-points, bands at 2 k-points): 14 s on 16 vCPUs (Intel Xeon).", "r²SCAN+SOC single point with band energies (8 atoms, 98 k-points, with a search for the band edges over many further k-points): 6 s on 16 vCPUs (Intel Xeon).", "Together these used 5.3 vCPU-minutes.", "Of these, the runs added for a study of the band edges with spin–orbit coupling (methods run: r²SCAN+SOC) used 96 vCPU-seconds.", "A calculation may also rest on runs that weren't added for it."]}}